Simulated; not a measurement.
{"formula": "CaSnO3", "space_group": "R-3", "property": "point defect", "of": {"defect": "interstitial H"}, "method": {"name": "HSE06 supercell at one k-point, with the atoms held where r²SCAN left them after a search in PBEsol, and corrected for its size", "program": "VASP 6.6.1, with our DFT code for the band gap and the permittivities, and pydefect 0.10.1 for the correction", "known_error": "This sort of defect wasn't checked systematically, but donors' levels deeper than 0.1 eV were 0.3 eV from measured ones on average, and anion vacancies' 0.5 eV."}, "notes": ["Charges from +1 to −1 were calculated, in a supercell of 60 atoms whose images lie 9.8 Å apart. There, at one mean-value k-point, away from Γ, VASP relaxed ten defect structures with PBEsol, and then, with r²SCAN, the best at each charge that the defect held. A relaxation stops, often at its first step in the second functional, once it is predicted to gain under 4 meV more in the first or 8 meV in the second, and that gain is counted. One that runs out of steps may have up to 50 meV left. The size correction (after Kumagai and Oba) uses a static permittivity of 10.1.", "VASP then ran HSE06 on three of the defect's structures and on the perfect cell, with the atoms held. Those are the states that were stable in r²SCAN or might become so, and the hybrid hasn't tested any other charge. The valence-band top is the perfect cell's highest level, moved by r²SCAN's step from its k-point to the true top, and the gap of 4.8 eV is HSE06's by our DFT code. These values leave out spin–orbit coupling, which hardly changes the ground state's gap.", "Only its likeliest places were calculated, so a lower one may have been missed. Only the nearest neighbours are listed, so longer bonds may be left out.", "The remaining notes are on the crystal's structure and ground state.", "A real form can lie above another if it is made at high pressure or temperature. DFT can also misrank two forms, as r²SCAN puts rutile above anatase, and hcp Co above bcc.", "The gap in r²SCAN is typically 20 to 30% too narrow, by our tests."], "caution": "Some of these results are doubtful; see the notes after them.", "values": {"host_band_gap_eV": 4.79, "stable_charges": null, "transition_levels": [{"charges": "+1/-1", "above_valence_band_eV": null, "below_conduction_band_eV": null}]}, "structure": {"cell": {"a": 5.502, "c": 15.3}, "sites": [["Ca", "6c", 0, 0, 0.1376], ["Sn", "6c", 0, 0, 0.3456], ["O", "18f", 0.0195, 0.3885, 0.924]], "relaxed_in": "r²SCAN", "starting_structure": "a measured one from the Crystallography Open Database"}, "ground_state": {"method": "r²SCAN", "program": "our DFT code", "energy_above_hull_meV_per_atom": 13, "magnetic_order": "none"}, "notes_on_the_results": {"notes": ["As the Fermi level rises through the gap, the defect's charge seems to go from +1 to −1. (+1/−1) isn't settled: at a charge of 0, the study in r²SCAN, with self-interaction taken out, traps its electron, and the hybrid binds it less than that study does, and by under 0.6 eV if at all, on a structure from that study. Whatever that state's energy, the charges +1 and −1 cross 4.64 eV above the valence-band top and 0.15 eV below the conduction-band bottom, so the donor level is at least that deep. The charge of −1 may not be stable at all, since the state at a charge of 0 may lie lower.", "Counting from the valence-band top, the study from r²SCAN's energies, in the same gap, has (+1/0) at 4.20 eV. That study's energy at a charge of 0 isn't plain r²SCAN's, whose self-interaction tends to spread a carrier. The trapped electron's energy is taken from its orbital, as calculated in the same structure without that carrier. Not all of that study's levels are settled.", "At a charge of +1, it has 1 O at 0.99 Å. At a charge of −1, it has 1 Sn at 1.73 Å.", "With self-interaction taken out, the study in r²SCAN traps an electron 0.60 eV from the conduction-band bottom, at a charge of 0. Methods can differ by half an eV or more on such a carrier, even on one structure.", "These further numbers aren't settled. A state at a charge of 0 isn't counted, since a carrier is bound less than in r²SCAN with its self-interaction taken out. If it is counted, then by HSE06's own states, at +1, 0 and −1, (+1/0) lies 0.06 eV inside the conduction band.", "No starting structure put a second electron into the first one's distortion, so a state with two may lie lower than any here, which would deepen its level or add one.", "HSE06 often makes so wide a gap too narrow, by a few tenths of an eV or, in the widest, by over 2 eV, so levels may lie further from one edge or both than is given, and one just inside the true gap may be missed.", "The remaining notes are on the crystal's structure and ground state.", "The crystal lies 13 meV per atom above another structure of this formula, a measured one (COD 9015404) in space group Pnma."]}, "run_times": {"this_property": ["Our DFT code, HSE06 single point with band energies (10 atoms, 50 k-points, bands at 2 k-points): 24 s on 16 vCPUs (AMD EPYC).", "Our DFT code, r²SCAN single point with band energies (10 atoms, 196 k-points, bands at 4 k-points): 8 s on 4 vCPUs (AMD EPYC).", "Our DFT code, r²SCAN DFPT Γ-point phonons, permittivity and Born charges with their ground state (10 atoms, 4×4×4 k-mesh, further k-points of its own for the field's response): 13 s on 16 vCPUs (AMD EPYC).", "pydefect, finite-size charge corrections, 19 runs: 1 to 3 s each on 4 vCPUs (AMD EPYC), summing to 40 s.", "Its runs, timed or not, include those on the perfect crystal, and the semilocal search for the defect's structures."]}}